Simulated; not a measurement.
{"material": "amorphous Hf₀.₉Ca₀.₁O₁.₉ on Si", "family": "amorphous insulators on silicon, germanium and other cubic channels", "design": {"channel": "Si", "host": "Hf", "guest": "Ca", "share": 0.1, "nitrogen": 0}, "what": "one cell of amorphous Hf₀.₉Ca₀.₁O₁.₉", "formula": "Ca3Hf31O65", "method": "Quenched from the melt with the learned potential PET-MAD, which also gave the vibrations, and relaxed with its cell in r²SCAN (our DFT code). The gap with vibrations is from one snapshot, so its difference from the gap at rest is noisy. A gap is at Γ. It passes over one filled level for every 20 anions, and up to as many empty ones that are spread over fewer than ten atoms. The optical permittivity is from r²SCAN in VASP.", "check_against_measurements": {"summary": "This method failed its check, against internal photoemission from one group on 12 channels and photoemission from seven groups on silicon. Between channels, a change in the insulator's conduction edge over the channel's valence edge was 0.68 eV off (root mean square), where 0.5 was allowed and predicting no change gives 0.70. A change of insulator was 0.69 eV off for electrons, against 0.64, and 0.87 for holes, against 0.92. Without silica, both were about twice as far off as predicting no change. Against internal photoemission, the conduction edges of insulators other than silica lay 0.5 eV too low on silicon, on average, and 0.5 eV too high on germanium. Barriers for holes were 0.7 eV too high on average, and Al₂O₃'s and HfO₂'s on silicon 0.9 to 2.3 eV too high. Nine of the alloy channels weren't compared, SiGe among them. The channel's gap, which the barrier for electrons subtracts, is unchecked, as are the density, the permittivity and the bonds.", "properties": {}}, "caveats": ["By our own rule, a cell is partly crystallised if its cations' strongest Bragg peak is over half a perfect crystal's. Glassy ones have 0.15 to 0.4 of it, and some lie between.", "The hybrid's gaps of these glasses can miss those of real films by about 2 eV either way. Silica's is 9.9 eV against a measured 8.9 (Afanas'ev and Stesmans, 2000)."], "quench_ps": 13.8, "partly_crystallised": false, "density_g_cm3": 8.428, "optical_permittivity_zz": 4.03, "gap_ev": {"r2scan": 4.539, "hse06": 5.625, "dielectric_dependent_pbe0": 6.363, "dielectric_dependent_pbe0_with_vibrations": 6.088}, "cations": {"Ca": {"anions_around": 7.0, "median_bond_angstrom": 2.409}, "Hf": {"anions_around": 6.226, "median_bond_angstrom": 2.099}}, "largest_force_left_ev_angstrom": 0.027, "structure_from_learned_potential": {"lattice_angstrom": [[11.053, 0.0, 0.0], [0.0, 11.053, 0.0], [0.0, 0.0, 11.053]], "sites_fractional": [["Ca", 0.7674, 0.6845, 0.9803], ["Hf", 0.5709, 0.4265, 0.9759], ["Ca", 0.842, 0.2947, 0.3178], ["Hf", 0.2123, 0.9239, 0.5236], ["Hf", 0.1968, 0.6256, 0.3848], ["O", 0.8601, 0.0163, 0.2433], ["O", 0.4184, 0.4767, 0.6206], ["Hf", 0.0808, 0.275, 0.7603], ["O", 0.6831, 0.5023, 0.6268], ["O", 0.4853, 0.929, 0.9189], ["O", 0.6683, 0.1789, 0.5689], ["O", 0.9475, 0.3076, 0.1418], ["O", 0.9819, 0.1897, 0.4241], ["Hf", 0.5411, 0.0983, 0.4649], ["O", 0.0525, 0.8204, 0.6986], ["O", 0.1674, 0.1644, 0.8876], ["O", 0.4439, 0.2345, 0.5489], ["O", 0.569, 0.6169, 0.0283], ["Hf", 0.3509, 0.6413, 0.6547], ["O", 0.9035, 0.6423, 0.6858], ["O", 0.8037, 0.9282, 0.635], ["O", 0.5163, 0.8799, 0.2101], ["Hf", 0.3662, 0.3896, 0.4694], ["O", 0.3482, 0.6911, 0.044], ["Hf", 0.4432, 0.5824, 0.1826], ["O", 0.5317, 0.4257, 0.1833], ["Hf", 0.9337, 0.5815, 0.2921], ["Hf", 0.5833, 0.3424, 0.6453], ["O", 0.7067, 0.3303, 0.0741], ["O", 0.2363, 0.0006, 0.6809], ["O", 0.2598, 0.7446, 0.5181], ["O", 0.9776, 0.3879, 0.6438], ["O", 0.1983, 0.037, 0.3807], ["O", 0.3768, 0.4455, 0.0153], ["O", 0.1263, 0.642, 0.9858], ["Hf", 0.5681, 0.0883, 0.9449], ["Hf", 0.9419, 0.9088, 0.0803], ["O", 0.1108, 0.6162, 0.225], ["O", 0.0094, 0.6775, 0.4356], ["O", 0.4125, 0.1322, 0.8421], ["Hf", 0.0522, 0.1972, 0.0417], ["O", 0.5484, 0.9857, 0.6423], ["O", 0.5519, 0.4144, 0.4469], ["O", 0.7761, 0.5161, 0.3576], ["Hf", 0.6469, 0.8265, 0.6322], ["Hf", 0.3254, 0.2696, 0.9342], ["Hf", 0.7924, 0.1175, 0.6942], ["O", 0.4234, 0.5945, 0.8256], ["Hf", 0.2564, 0.1667, 0.264], ["O", 0.969, 0.1328, 0.7188], ["O", 0.9384, 0.533, 0.8787], ["Hf", 0.8652, 0.4157, 0.018], ["O", 0.1334, 0.8878, 0.0086], ["O", 0.389, 0.8008, 0.7511], ["O", 0.6222, 0.93, 0.4108], ["O", 0.928, 0.7996, 0.9286], ["O", 0.5191, 0.3473, 0.8178], ["Hf", 0.4635, 0.8191, 0.3666], ["Hf", 0.5737, 0.2484, 0.1962], ["O", 0.6653, 0.1663, 0.3307], ["O", 0.2059, 0.4928, 0.5099], ["O", 0.6326, 0.0832, 0.112], ["O", 0.2135, 0.3893, 0.8512], ["O", 0.0431, 0.8533, 0.2233], ["O", 0.8695, 0.5649, 0.1211], ["Hf", 0.4017, 0.9806, 0.7446], ["Hf", 0.6826, 0.9563, 0.2302], ["Hf", 0.0106, 0.027, 0.3397], ["O", 0.4364, 0.1647, 0.2935], ["O", 0.9505, 0.0607, 0.989], ["O", 0.7522, 0.7268, 0.5156], ["O", 0.0289, 0.9188, 0.4847], ["O", 0.2268, 0.2972, 0.3738], ["O", 0.1855, 0.265, 0.6163], ["O", 0.0939, 0.1006, 0.1934], ["O", 0.3915, 0.9566, 0.4699], ["O", 0.341, 0.5152, 0.3234], ["O", 0.7684, 0.8426, 0.1169], ["Hf", 0.8348, 0.4716, 0.7326], ["Hf", 0.266, 0.5528, 0.9154], ["Ca", 0.0709, 0.9816, 0.8262], ["Hf", 0.0271, 0.6858, 0.8254], ["O", 0.49, 0.24, 0.0288], ["O", 0.64, 0.758, 0.8022], ["O", 0.7079, 0.0801, 0.8436], ["O", 0.999, 0.4331, 0.3567], ["O", 0.9683, 0.307, 0.9095], ["O", 0.7258, 0.4834, 0.8951], ["Hf", 0.4907, 0.7422, 0.908], ["Hf", 0.1814, 0.76, 0.1215], ["O", 0.5485, 0.6562, 0.3112], ["Hf", 0.9273, 0.7829, 0.5681], ["O", 0.5134, 0.7169, 0.5426], ["Hf", 0.6424, 0.5761, 0.4564], ["Hf", 0.079, 0.3368, 0.4908], ["O", 0.7554, 0.3026, 0.7262], ["O", 0.3059, 0.7502, 0.2784], ["O", 0.2412, 0.2421, 0.0943], ["O", 0.1976, 0.6231, 0.7551]]}, "structure_after_r2scan": {"lattice_angstrom": [[11.067, -0.151, 0.321], [-0.151, 10.926, -0.171], [0.321, -0.171, 10.92]], "sites_fractional": [["Ca", 0.7644, 0.6962, 0.9645], ["Hf", 0.5707, 0.4287, 0.9726], ["Ca", 0.8165, 0.3197, 0.3597], ["Hf", 0.191, 0.9074, 0.5402], ["Hf", 0.1959, 0.5962, 0.3806], ["O", 0.8638, 0.9857, 0.2744], ["O", 0.4737, 0.4811, 0.5646], ["Hf", 0.0819, 0.2674, 0.773], ["O", 0.7037, 0.4824, 0.5982], ["O", 0.475, 0.9245, 0.9138], ["O", 0.6817, 0.1839, 0.5594], ["O", 0.9333, 0.3363, 0.1659], ["O", 0.9575, 0.2141, 0.4568], ["Hf", 0.547, 0.0931, 0.4743], ["O", 0.0693, 0.8129, 0.6782], ["O", 0.1593, 0.1634, 0.9025], ["O", 0.4544, 0.2371, 0.5553], ["O", 0.5632, 0.6261, 0.0111], ["Hf", 0.3564, 0.6221, 0.631], ["O", 0.8969, 0.6492, 0.6871], ["O", 0.8029, 0.9299, 0.6286], ["O", 0.493, 0.9153, 0.2415], ["Hf", 0.3923, 0.3675, 0.4339], ["O", 0.3453, 0.6947, 0.0273], ["Hf", 0.4369, 0.5922, 0.169], ["O", 0.5343, 0.4408, 0.1619], ["Hf", 0.9524, 0.5986, 0.2698], ["Hf", 0.5898, 0.3374, 0.6468], ["O", 0.7038, 0.3291, 0.0602], ["O", 0.2225, 0.9989, 0.6931], ["O", 0.2737, 0.7364, 0.5017], ["O", 0.9894, 0.391, 0.6633], ["O", 0.1888, 0.0096, 0.3765], ["O", 0.3722, 0.4515, 0.0105], ["O", 0.1279, 0.6569, 0.9709], ["Hf", 0.5577, 0.0848, 0.9476], ["Hf", 0.9364, 0.9004, 0.0963], ["O", 0.1313, 0.5847, 0.2062], ["O", 0.0277, 0.6994, 0.428], ["O", 0.4063, 0.1266, 0.8438], ["Hf", 0.0456, 0.21, 0.067], ["O", 0.5589, 0.0004, 0.6478], ["O", 0.584, 0.3838, 0.376], ["O", 0.795, 0.5265, 0.3531], ["Hf", 0.6445, 0.8342, 0.6138], ["Hf", 0.3239, 0.2666, 0.9402], ["Hf", 0.7925, 0.1167, 0.6956], ["O", 0.4217, 0.5841, 0.7995], ["Hf", 0.2555, 0.1472, 0.2671], ["O", 0.9628, 0.126, 0.737], ["O", 0.9429, 0.5329, 0.873], ["Hf", 0.8612, 0.4232, 0.0227], ["O", 0.133, 0.9087, 0.0568], ["O", 0.3838, 0.7964, 0.7371], ["O", 0.6184, 0.9175, 0.4247], ["O", 0.9437, 0.8111, 0.9224], ["O", 0.5129, 0.3452, 0.8151], ["Hf", 0.4462, 0.8128, 0.3825], ["Hf", 0.5788, 0.2628, 0.2002], ["O", 0.6633, 0.1473, 0.3246], ["O", 0.2459, 0.4866, 0.5225], ["O", 0.6244, 0.0865, 0.1115], ["O", 0.2187, 0.3822, 0.8505], ["O", 0.0014, 0.7733, 0.2054], ["O", 0.8641, 0.583, 0.1131], ["Hf", 0.3928, 0.9788, 0.7301], ["Hf", 0.6723, 0.9656, 0.2347], ["Hf", 0.9936, 0.0538, 0.3748], ["O", 0.43, 0.1991, 0.307], ["O", 0.9485, 0.0658, 0.0237], ["O", 0.7529, 0.7213, 0.5046], ["O", 0.0137, 0.9398, 0.5079], ["O", 0.2256, 0.2816, 0.3811], ["O", 0.1813, 0.2526, 0.6204], ["O", 0.0741, 0.1311, 0.2303], ["O", 0.3843, 0.9581, 0.5074], ["O", 0.3455, 0.4972, 0.3083], ["O", 0.7534, 0.8561, 0.1052], ["Hf", 0.8358, 0.4732, 0.7291], ["Hf", 0.2659, 0.5517, 0.9047], ["Ca", 0.0618, 0.9816, 0.8428], ["Hf", 0.0345, 0.682, 0.8125], ["O", 0.484, 0.2416, 0.0355], ["O", 0.6402, 0.76, 0.7827], ["O", 0.7042, 0.0792, 0.8467], ["O", 0.0418, 0.4719, 0.388], ["O", 0.9757, 0.3107, 0.9313], ["O", 0.7275, 0.4925, 0.8906], ["Hf", 0.4865, 0.7417, 0.8856], ["Hf", 0.1801, 0.7531, 0.1218], ["O", 0.5441, 0.6626, 0.3046], ["Hf", 0.9222, 0.781, 0.5611], ["O", 0.5132, 0.7133, 0.537], ["Hf", 0.6399, 0.569, 0.443], ["Hf", 0.0896, 0.3447, 0.5056], ["O", 0.7561, 0.3015, 0.7326], ["O", 0.3078, 0.7326, 0.2671], ["O", 0.2396, 0.2327, 0.1053], ["O", 0.1987, 0.6112, 0.7431]]}, "run_times": ["r²SCAN and HSE06 on the channel's crystal in our DFT code (8 atoms): 26 s on 16 vCPUs (Intel Xeon).", "melt, quench and vibrations of the glass with PET-MAD, 6 runs (99 atoms): 1,165 to 2,119 s each on 4 vCPUs (AMD EPYC, Intel Xeon).", "r²SCAN relaxation of the glass in our DFT code, 6 runs (99 atoms): 106 to 568 s each on 16 vCPUs (AMD EPYC, Intel Xeon).", "levels of the glass in our DFT code, once with HSE06 and twice with dielectric-dependent PBE0, 6 runs (99 atoms): 459 to 1,024 s each on 16 vCPUs (AMD EPYC, Intel Xeon).", "melt and quench of the insulator on the channel with PET-MAD, 10 runs (217 atoms): 577 to 1,484 s each on 16 vCPUs (AMD EPYC, Intel Xeon).", "r²SCAN relaxation of the stack in our DFT code, 10 runs (217 atoms): 171 to 624 s each on 16 vCPUs (AMD EPYC, Intel Xeon)."]}